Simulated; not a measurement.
{"formula": "Ce2NCl3", "space_group": "Ibam", "property": "band gap and magnetic moments under pressure", "method": {"name": "r²SCAN+U (U = 1 eV on Ce), from cells of slightly less and more volume with the shape and atoms relaxed, at 0 K", "program": "dft", "known_error": "In our tests of r²SCAN on nine mostly stiff crystals without moments, the gap's dE/d ln V was on average 1.0 eV from the measured one and its dE/dP 7 meV per GPa, though a soft crystal's error per GPa can be many times that, and those tests say nothing of a magnet's slopes."}, "notes": ["The remaining notes are on the crystal's structure and ground state.", "In our tests on UO₂, CeO₂ and CeF₃, the gap in r²SCAN+U was about 1 to 3 eV too narrow (against the measured gaps in Chen and Kaltsoyannis, J. Phys. Chem. C 126, 11426, 2022; Lukens et al., Chemical Science, 2023; and Itoh et al., Journal of Luminescence, 2009).", "r²SCAN+U can choose the wrong magnetic order, or give one to a crystal that really has none."], "caution": "Some of these results are doubtful; see the notes after them.", "values": {"gap_slope_with_pressure_meV_per_GPa": -14.5, "gap_slope_with_log_volume_eV": 0.69, "least_direct_gap_slope_with_log_volume_eV": 0.65, "log_moment_slope_with_log_volume": 0.04, "hydrostatic_bulk_modulus_GPa": 47.7}, "structure": {"cell": {"a": 6.892, "b": 13.721, "c": 6.112}, "sites": [["Ce", "8j", 0.1756, 0.0935, 0], ["N", "4a", 0, 0, 0.25], ["Cl", "4b", 0.5, 0, 0.25], ["Cl", "8j", 0.1851, 0.8021, 0]], "relaxed_in": "r²SCAN+U (U = 1 eV on Ce)", "starting_structure": "a measured one from the Crystallography Open Database"}, "ground_state": {"method": "r²SCAN+U", "program": "dft", "energy_above_hull_meV_per_atom": 0, "band_gap_eV": 1.96, "magnetic_order": "antiferromagnetic", "kind_of_order_is_decided_in_this_method": false}, "notes_on_the_results": {"notes": ["With 2% less and more volume (steps of 0.02 in ln V), and the shape and atoms relaxed, in the same magnetic order, the pressure changes by +0.99 and −0.92 GPa, which is a bulk modulus of 47.7 GPa. Each 1% of volume changes a by 0.45%, b by 0.26% and c by 0.29%.", "The r²SCAN+U gap changes by −17 meV when squeezed and by +10 meV when stretched, so dE/d ln V is 0.69 eV and dE/dP is −14.5 meV per GPa. The two sides differ, so that slope is rough.", "The least direct gap changes by −17 meV when squeezed and by +9 meV when stretched, so its dE/d ln V is 0.65 eV and its dE/dP is −13.6 meV per GPa. The two sides differ, so that slope is rough.", "The integral of the spin density's size, which is 0.36 μB per atom, changes by −0.09% when squeezed and by +0.09% when stretched, so d ln m/d ln V is 0.04.", "A slope of under 1 eV in the volume is within the method's error, so even its sign is unsure.", "The remaining notes are on the crystal's structure and ground state.", "The magnetic order is undecided, since the lowest states are too close to rank with confidence.", "The gap depends on the order: in r²SCAN+U and on the same k-points, another state, with a net moment of 1.0 μB per formula unit, has a gap that is 0.13 eV narrower."]}, "run_times": {"this_property": ["r²SCAN+U relaxation in a fixed cell, 6 runs (12 atoms, 128 k-points, spin-polarised): from 74 s (1 step) to 3.7 min (5 steps) on 16 vCPUs (AMD EPYC), summing to 16 min.", "r²SCAN+U single point with band energies, 3 runs (12 atoms, 128 k-points, bands at 47 k-points, spin-polarised): 70 to 74 s each on 16 vCPUs (AMD EPYC), summing to 3.6 min.", "Together these used 5.1 vCPU-hours."]}}